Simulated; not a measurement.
{"material": "In(101) on MgTiO₃(10−14) (ilmenite structure)", "family": "metal films on oxides and halides", "design": {"metal": "In(101)", "substrate": "MgTiO3(10-14)"}, "interface": "In(101) on MgTiO₃(10−14) (ilmenite structure)", "metal_structure": "body-centred tetragonal", "model": "A clean film on a clean face, at 0 K. It is strained to a common cell with at least six of its atoms to a layer, and never to a smaller one or a multiple of that, even where the two lattices match, so it usually meets the face at many different sites. The work of adhesion is the work to part them, or twice the metal's surface energy if that is less. The contact angle follows from it by the Young–Dupré equation.", "method": "r²SCAN+rVV10 with PAW at 450 eV, in the DFT code. The learned potential PET-MAD searched for the face's reconstruction and the film's placing, and DFT relaxed the lowest that it found, with the ceramic's lower half held and the film's outer layers rigid. There is no dipole correction. Each material's crystal and surface energy, and an insulator's band edges, were calculated once beforehand, and aren't among this design's timed runs.", "check_against_measurements": {"summary": "The work of adhesion was compared with published wetting, mostly read at second hand (Harding 1970, Ogino 1973, Li 1992, Gladkikh 2015, and others). Nearly all is of liquid drops, whose works were divided by 0.78, the median ratio of the liquids' measured tensions to the calculated surface energies. On 46 pairs, changes were 0.73 J/m² off, against 0.84 for predicting none, but changes of substrate alone were no better than predicting none, and Fe, Co and Ni on silica came out about 1 J/m² too low. So the least change is supported only for a change of metal. A single contact angle, fitted to all pairs, does better, at 0.60. Pairs that reacted in the laboratory were left out, though some are allowed here, such as Ti on MgO. The angle was not scored, and the height and the barrier are unchecked. Three pairs that were found later, on Y₂O₃ and BaTiO₃, were missed by 0.4 to 0.6 J/m², and leave those figures nearly as they are. Only 16 of the listed crystals were compared, so the rest are unchecked, as are films of Sb, Bi and compounds.", "properties": {"work of adhesion": {"bar": "missed, with an error in a change of 0.73 J/m² where at most 0.45 was allowed, and 73% of signs right where 80% were needed", "least_change_taken_as_resolved": "0.8 J/m²"}}, "failed": {"a work of adhesion's change between two substrates": "an error in a change of 0.68 J/m², against a bar of 0.45 and 0.60 for predicting no change"}}, "known_limit": "The work to part is the strained film's, while the metal's surface energy is the unstrained one. The contact angle, the cap on the work of adhesion and any interface energy therefore mix the two, and may be biased where the strain changes the film's area by over 5%, as it does in this cell. The size of that bias wasn't calculated.", "warnings": ["A barrier below about 1 eV may be no barrier at all, since r²SCAN's Fermi level stops near its own conduction edge, which lies up to 0.8 eV below HSE06's.", "There is no Hubbard U, and no spin unless the metal is a magnet, so electrons that pass to the oxide's cations are poorly described."], "work_of_adhesion_J_per_m2": 0.49, "work_to_part_J_per_m2": 0.49, "work_to_part_before_sides_relax_J_per_m2": 0.59, "work_to_part_by_PET_MAD_J_per_m2": 0.24, "given_back_as_sides_relax_J_per_m2": {"film": 0.03, "ceramic": 0.07}, "contact_angle_degrees": 93, "metal_surface_energy_J_per_m2": 0.52, "ceramic_surface_energy_mean_of_both_faces_J_per_m2": 1.35, "first_layer_above_highest_ceramic_atom_angstrom": 2.12, "first_layer_to_nearest_ceramic_atom": {"In–O": {"least_angstrom": 2.28, "mean_angstrom": 2.96, "film_atoms": 11, "film_atoms_near_the_least": 3, "near_means_within_angstrom": 0.35}, "In–Mg": {"least_angstrom": 3.31, "mean_angstrom": 3.93, "film_atoms": 11, "film_atoms_near_the_least": 6, "near_means_within_angstrom": 0.35}, "In–Ti": {"least_angstrom": 3.39, "mean_angstrom": 3.83, "film_atoms": 11, "film_atoms_near_the_least": 6, "near_means_within_angstrom": 0.35}}, "in_the_top_angstrom_of_a_cell_of_the_bare_face": "3 O and 1 Ti", "area_angstrom2": 112.4, "film_principal_strains": [0.0587, 0.0159], "angle_as_laid_between_film_shortest_in_plane_bond_and_face_shortest_repeat_degrees": 82.3, "k_mesh": [3, 2, 1], "electron_barrier_with_HSE06_edges_eV": 0.97, "ceramic_HSE06_gap_on_its_mesh_eV": 5.34, "barrier_range_over_the_middle_atoms_eV": 0.16, "barrier_definition": "The bulk's HSE06 conduction edge, lined up on the electrostatic potential at the slab's middle atoms, less the slab's r²SCAN+rVV10 Fermi level. The range is the span of those atoms' line-ups. That span is between single sites of a thin, relaxed slab, and isn't the mean's error. In 173 test designs the innermost atoms alone moved the mean by at most about 0.25 eV.", "bulk_HSE06_and_r2SCAN_edges_seconds_on_16_CPUs": 20, "crystals": ["MgTiO₃ is indexed in R-3, with a = 5.043 Å, c = 13.833 Å, as DFT relaxed it. It started from the Crystallography Open Database's entry 9003758, which PET-MAD relaxed first."], "structure_relaxed_by_PET_MAD": {"cell_angstrom": [[-3.312, 8.345, 0.0], [-11.811, -4.172, 0.0], [0.0, 0.0, 31.825]], "elements": ["O", "O", "O", "O", "O", "O", "O", "O", "O", "Mg", "Mg", "Mg", "Ti", "Ti", "Ti", "Ti", "Ti", "Ti", "Mg", "Mg", "Mg", "O", "O", "O", "O", "O", "O", "O", "O", "O", "O", "O", "O", "O", "O", "O", "O", "O", "O", "Mg", "Mg", "Mg", "Ti", "Ti", "Ti", "Ti", "Ti", "Ti", "Mg", "Mg", "Mg", "O", "O", "O", "O", "O", "O", "O", "O", "O", "O", "O", "O", "O", "O", "O", "O", "O", "O", "Mg", "Mg", "Mg", "Ti", "Ti", "Ti", "Ti", "Ti", "Ti", "Mg", "Mg", "Mg", "O", "O", "O", "O", "O", "O", "O", "O", "O", "O", "O", "O", "O", "O", "O", "O", "O", "O", "Mg", "Mg", "Mg", "Ti", "Ti", "Ti", "Ti", "Ti", "Ti", "Mg", "Mg", "Mg", "O", "O", "O", "O", "O", "O", "O", "O", "O", "In", "In", "In", "In", "In", "In", "In", "In", "In", "In", "In", "In", "In", "In", "In", "In", "In", "In", "In", "In", "In", "In", "In", "In", "In", "In", "In", "In", "In", "In", "In", "In", "In", "In", "In", "In", "In", "In", "In", "In", "In", "In", "In", "In"], "positions_angstrom": [[-9.912, 2.451, 5.5], [-12.745, -1.721, 5.5], [-7.08, 6.624, 5.5], [-12.608, 3.218, 6.184], [-3.63, 3.218, 6.184], [-6.463, -0.955, 6.184], [-7.519, 4.124, 6.15], [-10.352, -0.049, 6.15], [-1.374, -0.049, 6.15], [-14.564, 3.898, 6.618], [-5.586, 3.898, 6.618], [-8.418, -0.275, 6.618], [-11.406, 1.843, 6.478], [-2.428, 1.843, 6.478], [-8.574, 6.015, 6.478], [-8.815, 3.041, 6.797], [-11.648, -1.131, 6.797], [-5.982, 7.214, 6.797], [-11.886, 4.89, 7.056], [-2.908, 4.89, 7.056], [-5.741, 0.718, 7.056], [-9.894, 4.713, 7.119], [-12.727, 0.54, 7.119], [-3.748, 0.54, 7.119], [-10.54, -2.712, 7.176], [-4.874, 5.633, 7.176], [-7.707, 1.461, 7.176], [-10.497, 2.239, 8.0], [-1.518, 2.239, 8.0], [-7.664, 6.412, 8.0], [-8.418, -1.578, 8.139], [-2.752, 6.767, 8.139], [-5.585, 2.595, 8.139], [-8.263, 3.43, 8.873], [-11.096, -0.743, 8.873], [-2.118, -0.743, 8.873], [-12.288, 4.28, 8.94], [-3.309, 4.28, 8.94], [-6.142, 0.107, 8.94], [-10.276, 3.95, 9.203], [-13.109, -0.222, 9.203], [-4.131, -0.222, 9.203], [-10.104, -2.263, 9.178], [-4.438, 6.082, 9.178], [-7.271, 1.909, 9.178], [-13.548, 3.1, 9.631], [-4.57, 3.1, 9.631], [-7.402, -1.072, 9.631], [-10.489, 1.04, 9.638], [-1.51, 1.04, 9.638], [-7.656, 5.212, 9.638], [-11.334, -3.472, 9.895], [-5.668, 4.873, 9.895], [-8.5, 0.7, 9.895], [-9.699, 5.748, 9.95], [-12.532, 1.576, 9.95], [-3.553, 1.576, 9.95], [-9.06, -1.806, 10.678], [-3.394, 6.539, 10.678], [-6.227, 2.367, 10.678], [-10.335, 2.782, 10.856], [-1.357, 2.782, 10.856], [-4.19, -1.39, 10.856], [-13.008, 3.56, 11.615], [-4.03, 3.563, 11.614], [-6.859, -0.609, 11.615], [-8.062, 4.449, 11.653], [-10.895, 0.271, 11.656], [-1.924, 0.275, 11.66], [-15.053, 4.103, 11.881], [-6.071, 4.115, 11.87], [-8.902, -0.065, 11.875], [-11.998, 2.039, 11.901], [-3.02, 2.04, 11.905], [-9.165, 6.212, 11.905], [-9.31, 3.251, 12.335], [-12.142, -0.923, 12.337], [-3.173, -0.923, 12.341], [-9.109, -2.975, 12.303], [-3.442, 5.371, 12.306], [-6.276, 1.2, 12.308], [-10.419, 5.02, 12.607], [-13.25, 0.842, 12.608], [-4.276, 0.855, 12.629], [-8.296, 1.722, 12.683], [-11.132, -2.456, 12.687], [-5.467, 5.902, 12.686], [-10.976, 2.532, 13.418], [-2.014, 2.531, 13.43], [-4.832, -1.636, 13.426], [-8.897, -1.272, 13.545], [-3.238, 7.066, 13.553], [-6.071, 2.91, 13.548], [-8.853, 3.689, 14.388], [-11.688, -0.501, 14.383], [-2.707, -0.48, 14.413], [-12.816, 4.572, 14.44], [-3.848, 4.574, 14.441], [-6.677, 0.415, 14.452], [-10.829, 4.375, 14.482], [-1.858, 4.366, 14.482], [-4.688, 0.204, 14.504], [-7.809, 2.099, 14.682], [-10.626, -2.08, 14.678], [-4.944, 6.296, 14.682], [-14.09, 3.281, 15.059], [-5.188, 3.351, 15.054], [-7.973, -0.872, 15.051], [-11.013, 1.251, 14.976], [-2.012, 1.27, 15.0], [-8.169, 5.438, 15.004], [-9.055, 1.01, 15.372], [-11.867, -3.167, 15.381], [-6.193, 5.172, 15.368], [-6.838, -2.287, 15.376], [-12.971, 1.868, 15.352], [-4.028, 1.896, 15.449], [-9.522, -1.492, 16.053], [-3.847, 6.849, 16.058], [-6.725, 2.696, 16.065], [-12.848, 3.596, 18.378], [-16.201, 6.441, 18.327], [-16.032, 3.33, 18.192], [-19.92, 8.676, 18.762], [-19.194, 5.773, 17.92], [-19.177, 2.663, 18.331], [-22.636, 7.179, 18.229], [-22.171, 4.11, 18.617], [-21.821, 0.857, 18.2], [-25.642, 5.638, 18.584], [-13.139, 6.712, 18.266], [-15.687, 9.153, 21.001], [-15.387, 5.716, 21.12], [-15.246, 2.306, 21.036], [-18.367, 7.217, 21.008], [-18.361, 3.926, 21.057], [-18.445, 0.566, 21.126], [-21.338, 5.588, 21.119], [-21.314, 2.135, 21.054], [-24.516, 7.054, 21.095], [-24.354, 3.667, 21.121], [-12.342, 4.382, 21.175], [-14.72, 10.96, 23.626], [-14.59, 7.546, 23.626], [-14.459, 4.132, 23.626], [-17.641, 9.063, 23.626], [-17.51, 5.65, 23.626], [-17.379, 2.236, 23.626], [-20.561, 7.167, 23.626], [-20.43, 3.753, 23.626], [-20.299, 0.339, 23.626], [-23.481, 5.27, 23.626], [-23.35, 1.856, 23.626], [-13.489, 2.316, 26.325], [-16.67, 7.248, 26.325], [-16.54, 3.834, 26.325], [-19.721, 8.765, 26.325], [-19.59, 5.351, 26.325], [-19.46, 1.937, 26.325], [-22.641, 6.868, 26.325], [-22.511, 3.454, 26.325], [-22.38, 0.041, 26.325], [-13.75, 9.144, 26.325], [-13.62, 5.73, 26.325]]}, "structure_relaxed_by_DFT": {"cell_angstrom": [[-3.312, 8.345, 0.0], [-11.811, -4.172, 0.0], [0.0, 0.0, 31.825]], "elements": ["O", "O", "O", "O", "O", "O", "O", "O", "O", "Mg", "Mg", "Mg", "Ti", "Ti", "Ti", "Ti", "Ti", "Ti", "Mg", "Mg", "Mg", "O", "O", "O", "O", "O", "O", "O", "O", "O", "O", "O", "O", "O", "O", "O", "O", "O", "O", "Mg", "Mg", "Mg", "Ti", "Ti", "Ti", "Ti", "Ti", "Ti", "Mg", "Mg", "Mg", "O", "O", "O", "O", "O", "O", "O", "O", "O", "O", "O", "O", "O", "O", "O", "O", "O", "O", "Mg", "Mg", "Mg", "Ti", "Ti", "Ti", "Ti", "Ti", "Ti", "Mg", "Mg", "Mg", "O", "O", "O", "O", "O", "O", "O", "O", "O", "O", "O", "O", "O", "O", "O", "O", "O", "O", "Mg", "Mg", "Mg", "Ti", "Ti", "Ti", "Ti", "Ti", "Ti", "Mg", "Mg", "Mg", "O", "O", "O", "O", "O", "O", "O", "O", "O", "In", "In", "In", "In", "In", "In", "In", "In", "In", "In", "In", "In", "In", "In", "In", "In", "In", "In", "In", "In", "In", "In", "In", "In", "In", "In", "In", "In", "In", "In", "In", "In", "In", "In", "In", "In", "In", "In", "In", "In", "In", "In", "In", "In"], "positions_angstrom": [[-9.912, 2.451, 5.5], [-12.745, -1.721, 5.5], [-7.08, 6.624, 5.5], [-12.608, 3.218, 6.184], [-3.63, 3.218, 6.184], [-6.463, -0.955, 6.184], [-7.519, 4.124, 6.15], [-10.352, -0.049, 6.15], [-1.374, -0.049, 6.15], [-14.564, 3.898, 6.618], [-5.586, 3.898, 6.618], [-8.418, -0.275, 6.618], [-11.406, 1.843, 6.478], [-2.428, 1.843, 6.478], [-8.574, 6.015, 6.478], [-8.815, 3.041, 6.797], [-11.648, -1.131, 6.797], [-5.982, 7.214, 6.797], [-11.886, 4.89, 7.056], [-2.908, 4.89, 7.056], [-5.741, 0.718, 7.056], [-9.894, 4.713, 7.119], [-12.727, 0.54, 7.119], [-3.748, 0.54, 7.119], [-10.54, -2.712, 7.176], [-4.874, 5.633, 7.176], [-7.707, 1.461, 7.176], [-10.497, 2.239, 8.0], [-1.518, 2.239, 8.0], [-7.664, 6.412, 8.0], [-8.418, -1.578, 8.139], [-2.752, 6.767, 8.139], [-5.585, 2.595, 8.139], [-8.263, 3.43, 8.873], [-11.096, -0.743, 8.873], [-2.118, -0.743, 8.873], [-12.288, 4.28, 8.94], [-3.309, 4.28, 8.94], [-6.142, 0.107, 8.94], [-10.276, 3.95, 9.203], [-13.109, -0.222, 9.203], [-4.131, -0.222, 9.203], [-10.104, -2.263, 9.178], [-4.438, 6.082, 9.178], [-7.271, 1.909, 9.178], [-13.548, 3.1, 9.631], [-4.57, 3.1, 9.631], [-7.402, -1.072, 9.631], [-10.489, 1.04, 9.638], [-1.51, 1.04, 9.638], [-7.656, 5.212, 9.638], [-11.334, -3.472, 9.895], [-5.668, 4.873, 9.895], [-8.5, 0.7, 9.895], [-9.699, 5.748, 9.95], [-12.532, 1.576, 9.95], [-3.553, 1.576, 9.95], [-9.06, -1.806, 10.678], [-3.394, 6.539, 10.678], [-6.227, 2.367, 10.678], [-10.335, 2.782, 10.856], [-1.357, 2.782, 10.856], [-4.19, -1.39, 10.856], [-13.007, 3.561, 11.585], [-4.028, 3.565, 11.586], [-6.858, -0.608, 11.584], [-8.061, 4.45, 11.627], [-10.896, 0.275, 11.624], [-1.92, 0.278, 11.629], [-15.057, 4.102, 11.899], [-6.073, 4.11, 11.895], [-8.908, -0.066, 11.894], [-11.99, 2.039, 11.917], [-3.01, 2.042, 11.918], [-9.156, 6.214, 11.915], [-9.297, 3.251, 12.342], [-12.132, -0.916, 12.346], [-3.156, -0.92, 12.347], [-9.101, -2.986, 12.316], [-3.431, 5.359, 12.325], [-6.265, 1.188, 12.32], [-10.414, 5.024, 12.596], [-13.246, 0.848, 12.606], [-4.27, 0.858, 12.61], [-8.29, 1.724, 12.636], [-11.131, -2.452, 12.637], [-5.462, 5.902, 12.637], [-10.969, 2.523, 13.407], [-2.004, 2.526, 13.417], [-4.828, -1.643, 13.41], [-8.901, -1.269, 13.521], [-3.248, 7.073, 13.53], [-6.071, 2.911, 13.534], [-8.841, 3.685, 14.34], [-11.668, -0.491, 14.333], [-2.694, -0.474, 14.357], [-12.816, 4.575, 14.356], [-3.836, 4.582, 14.378], [-6.666, 0.413, 14.371], [-10.83, 4.37, 14.494], [-1.85, 4.362, 14.531], [-4.682, 0.208, 14.511], [-7.771, 2.095, 14.651], [-10.606, -2.082, 14.641], [-4.919, 6.292, 14.654], [-14.095, 3.303, 15.047], [-5.157, 3.348, 15.052], [-7.966, -0.858, 15.038], [-11.001, 1.243, 15.005], [-2.016, 1.272, 15.022], [-8.157, 5.424, 15.001], [-9.026, 0.992, 15.321], [-11.851, -3.17, 15.346], [-6.182, 5.17, 15.316], [-6.828, -2.278, 15.327], [-12.963, 1.9, 15.31], [-4.018, 1.903, 15.386], [-9.515, -1.53, 16.008], [-3.861, 6.86, 16.025], [-6.716, 2.685, 16.033], [-12.997, 3.189, 18.248], [-16.334, 7.115, 18.048], [-16.264, 3.762, 18.072], [-19.654, 8.761, 18.309], [-19.288, 5.578, 17.978], [-19.142, 2.284, 18.124], [-22.58, 7.225, 18.207], [-22.282, 4.035, 18.318], [-22.03, 0.76, 17.974], [-25.409, 5.531, 18.233], [-13.21, 6.418, 18.218], [-15.643, 9.29, 20.597], [-15.365, 5.712, 20.706], [-15.282, 2.335, 20.666], [-18.311, 7.281, 20.716], [-18.355, 3.948, 20.741], [-18.24, 0.569, 20.786], [-21.321, 5.605, 20.759], [-21.198, 2.173, 20.711], [-24.58, 7.172, 20.769], [-24.324, 3.86, 20.798], [-12.269, 4.576, 20.823], [-14.639, 11.037, 23.236], [-14.508, 7.623, 23.236], [-14.377, 4.209, 23.236], [-17.559, 9.14, 23.236], [-17.428, 5.727, 23.236], [-17.297, 2.313, 23.236], [-20.479, 7.244, 23.236], [-20.348, 3.83, 23.236], [-20.218, 0.416, 23.236], [-23.399, 5.347, 23.236], [-23.268, 1.933, 23.236], [-13.407, 2.394, 25.936], [-16.589, 7.325, 25.936], [-16.458, 3.911, 25.936], [-19.64, 8.842, 25.936], [-19.509, 5.428, 25.936], [-19.378, 2.014, 25.936], [-22.56, 6.945, 25.936], [-22.429, 3.532, 25.936], [-22.298, 0.118, 25.936], [-13.669, 9.221, 25.936], [-13.538, 5.808, 25.936]]}, "run_times": ["search of a film's placings with PET-MAD (164 atoms): 167 s on 16 vCPUs (AMD EPYC).", "r²SCAN+rVV10 relaxation of a slab, 5 runs (44 to 164 atoms): 47 to 809 s each on 16 vCPUs (AMD EPYC, Intel Xeon).", "r²SCAN+rVV10 levels of a slab (164 atoms): 139 s on 16 vCPUs (AMD EPYC)."]}